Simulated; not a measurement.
{"formula": "LaB6", "space_group": "Pm-3m", "property": "the elastic constants, and the bulk, shear and Young's moduli", "method": {"name": "small strains, starting from the crystal as relaxed in r²SCAN+rVV10", "program": "our DFT code", "run_in": "r²SCAN+rVV10", "as_run": ["Our DFT code strained the relaxed crystal, in r²SCAN+rVV10."], "in_general": "The cell is strained slightly along each independent direction, its atoms are relaxed, and the elastic constants are read from the stresses, in the ground state's own method and magnetic order. The moduli are Hill's means for a dense polycrystal at 0 K. They say how a perfect crystal gives at first, and nothing of when it yields or breaks. Our DFT code, VASP or ABINIT gives the forces and stresses, and our own scripts fit the constants to them. Outside our DFT code they also relax the atoms, and they correct VASP's stress for its cutoff."}, "notes": ["Our DFT code strained the relaxed crystal, in r²SCAN+rVV10."], "structure": {"cell": {"a": 4.147}, "sites": [["La", "1a", 0, 0, 0], ["B", "6f", 0.1999, 0.5, 0.5]], "relaxed_in": "r²SCAN+rVV10", "starting_structure": "a measured one from the Crystallography Open Database"}, "values": {"bulk_modulus_in_GPa": 183, "shear_modulus_in_GPa": 141, "Young's_modulus_in_GPa": 337}, "notes_on_the_results": {"notes": ["Elastic constants in GPa (atoms relaxed under strains of about 2%): C₁₁ = 498, C₁₂ = 25.2, C₄₄ = 99.1.", "A polycrystal, by Hill's mean: bulk modulus 183 GPa, shear modulus 141 GPa, Young's modulus 337 GPa, Poisson's ratio 0.19."]}, "run_times": {"this_calculation": ["Our DFT code, r²SCAN+rVV10 relaxation in a fixed cell for the elastic constants, 2 runs (7 atoms, 16×16×16 k-mesh, 5 steps): 28 to 87 s each on 16 vCPUs (Intel Xeon)."]}}